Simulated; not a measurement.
{"step": "cyclo[CH(SiCl2)CHCHCHCH]* → cyclo[CH(SiCl)CHCHCHCH]* + Cl*", "face": "IrSi(011)", "about": "Part of a network of reactions for the thermal atomic layer deposition of IrSi on itself. The slab was cut from the crystal at rev-vdW-DF2's lattice (a = 5.556, b = 3.295, c = 6.265 Å), and is 7.4 Å thick, with its lowest 50% of atoms held and Si outermost. In rev-vdW-DF2 it had the lowest surface energy, by only 1 to 3%, of 38 endings of 9 low-index faces that aren't polar, each in its smallest cell, at chemical potentials midway between those of the film's equilibria with its two neighbouring solids. In rev-vdW-DF2's tests of this slab with Cl, CO and an adatom, a finer k-mesh than the energies' moved an energy of adsorption by up to 0.03 eV (1.6%), and more held layers by 0.07 eV (4.1%), where the percentages are of those energies' mean size.", "method": "Plane-wave PAW DFT in our DFT code. rev-vdW-DF2 made the structures and vibrations, from starts that learned potentials proposed, and r²SCAN+rVV10, optB88-vdW and RPBE are single points on those structures. optB88-vdW is close kin to rev-vdW-DF2, so their agreement shows little, and RPBE has no dispersion, so it binds large fragments too weakly. A star marks what is adsorbed. Each fragment is alone in its cell on a clean face, where a film that grows is crowded and rough. Energies are electronic, with no zero-point energy unless they say so. The slab is Ir48Si48, with its lowest 48 atoms held, in a cell of 1.57 nm² by 25 Å, with a dipole correction. Its k-mesh is 2×2 shifted for structures and 2×2 shifted for energies, which are extrapolated from a Gaussian smearing of 0.2 eV. Each energy had a search for lower electronic states. rev-vdW-DF2's also tested for a magnet, and the other methods have spin only where it found one. Wavenumbers are with the slab held still, so by the reduced mass the stretch of a bond to one of its atoms is too low, by up to about half where that atom is much the lighter. Reactants and products are each at their lowest found, and apart, from runs that aren't among those timed here. Atoms count as bonded within 1.22 times the sum of their covalent radii plus 0.1 Å, and hollows of different stacking aren't told apart.", "search": "The learned potential PET-MAD began 18 scans and 40 guesses with the bonds half made, and refined the lowest, which it also tried at 24 other places. Another learned potential climbed from 32 copies of the lowest tops. DFT tried 3 of the lowest paths, and a lower one may exist. Moves between sites and conformers are taken to be faster than the step. One calculator jumped between all these structures, which is the likely cause of any warning on its trajectory's energy.", "known_errors": ["Against 15 barriers of small molecules on Ru, Rh, Ir and NiAl, derived from measurements (three are those of functionals that match molecular beams, one of them RPBE), the mean absolute error was 0.41 eV (46% of the mean size) in rev-vdW-DF2, 0.50 (55%) in r²SCAN+rVV10, 0.35 (39%) in optB88-vdW and 0.16 (18%) in RPBE. On average rev-vdW-DF2 put the 7 from the gas 0.56 eV (77%) too low, the 5 splittings on the surface 0.29 eV (31%) too low and the 3 recombinations 0.28 eV (22%) too high. In rev-vdW-DF2, 29 differences between them of over 0.2 eV (0.87 on average) were 58% off, and 86% had the right sign. So rev-vdW-DF2 missed our pass mark (0.2 eV and 25%, with differences under 50% off and 85% right in sign). RPBE met it. Trends between faces are barely tested. No measured case had a halogen, a precursor or a large ligand, or was on Mo or a silicide.", "A random 162 steps were searched again on PET-MAD alone, about three times as hard and from another seed. In rev-vdW-DF2 its top was over 0.1 eV lower (about 14% of a typical barrier) in 24, and that much higher in 11. Only 10 of the lower ones were converged saddles that lead to the products, and those were at most 0.5 eV lower.", "As a test of the program alone, VASP made r²SCAN+rVV10 single points on the same structures for 1099 steps of smaller fragments without spin. Its barriers differed from our DFT code's by a mean 0.004 eV (0.6% of their mean size), and by at most 0.03."], "outcome": "The top is a saddle that was converged on DFT's forces, with a negative curvature along its mode. DFT relaxations from its two sides gave the structures before and after it. Those could stop at 0.05 eV/Å, so either may be a shelf and no true minimum.", "top_above_the_reactants_eV": {"rev-vdW-DF2": 0.4, "r²SCAN+rVV10": 0.42, "optB88-vdW": 0.46, "RPBE": 0.34, "range": "0.12 eV, 30% of their mean size (0.06 eV without RPBE)"}, "reaction_energy_eV": {"rev-vdW-DF2": -0.04, "r²SCAN+rVV10": -0.12, "optB88-vdW": 0.06, "RPBE": -0.17, "range": "0.23 eV, of values near zero (0.18 eV without RPBE)", "signs": "differ"}, "rates": {"about": "By transition-state theory, at kT/h over the highest in free energy of the top and the two sides, with no tunnelling, diffusion or count of equivalent paths. Where two fragments meet, a constant is per site, and is to be multiplied by both coverages. The adsorbate's atoms vibrate harmonically on a rigid slab, with imaginary modes and those under 50 cm⁻¹ raised to that, which understates the entropy of what is loosely bound.", "°C": [200, 300, 400], "forward": {"rev-vdW-DF2_zero_point_change_to_the_top_eV": -0.03, "rev-vdW-DF2_prefactor_over_the_top_at_300_°C_per_s": "4.1e+12", "log10_rate_constant_per_s": {"rev-vdW-DF2": [8.7, 9.4, 9.9], "r²SCAN+rVV10": [8.5, 9.3, 9.8], "optB88-vdW": [8.0, 8.9, 9.5], "RPBE": [9.3, 9.9, 10.4], "range": [1.3, 1.0, 0.9], "range_without_RPBE": [0.7, 0.5, 0.4]}}, "backward": {"rev-vdW-DF2_zero_point_change_to_the_top_eV": -0.03, "rev-vdW-DF2_prefactor_over_the_top_at_300_°C_per_s": "2.6e+12", "log10_rate_constant_per_s": {"rev-vdW-DF2": [8.0, 8.8, 9.4], "r²SCAN+rVV10": [7.0, 8.0, 8.7], "optB88-vdW": [8.5, 9.2, 9.7], "RPBE": [7.3, 8.2, 8.9], "range": [1.5, 1.2, 1.0], "range_without_RPBE": [1.5, 1.2, 1.0]}}}, "in_rev-vdW-DF2": {"apart": {"cyclo[CH(SiCl2)CHCHCHCH]*": "Si to 1 Ir; C to 1 Si (×2); C to 1 Ir (×2)", "Cl*": "Cl to 1 Si", "cyclo[CH(SiCl)CHCHCHCH]*": "Si to 2 Ir; C to 1 Si; C to 1 Ir (×3)"}, "along_the_path": {"before": {"eV_against_the_top_on_the_structures_mesh": -0.4, "parting_Si2–Cl3_Å": 2.12, "bonded": "Si to 1 Ir; C to 1 Si (×2); C to 1 Ir (×2)"}, "top": {"eV_against_the_top_on_the_structures_mesh": 0.0, "parting_Si2–Cl3_Å": 2.85, "bonded": "Si to 2 Ir and 1 Si; Cl to 1 Si; C to 1 Si (×2); C to 1 Ir (×2)"}, "after": {"eV_against_the_top_on_the_structures_mesh": -0.06, "parting_Si2–Cl3_Å": 3.62, "bonded": "Si to 2 Ir and 1 Si; Cl to 1 Si; C to 1 Si (×2); C to 1 Ir (×2)"}}, "at_the_top": {"bonds_to_the_slab_Å": {"Si2–Ir(s)": [2.34, 2.66], "Si2–Si(s)": [2.84], "Cl3–Si(s)": [2.21], "C6–Si(s)": [1.92], "C8–Ir(s)": [2.39], "C10–Ir(s)": [2.5], "C12–Si(s)": [1.98]}, "own_bonds_Å": {"Cl1–Si2": 2.12, "Si2–C4": 1.93, "C4–C6": 1.55, "C6–C8": 1.52, "C8–C10": 1.39, "C4–C12": 1.57, "C10–C12": 1.5}, "bader_charge_e": -1.18, "bader_charges_e": {"Cl1": -0.71, "Si2": 1.86, "Cl3": -0.69, "C4": -0.58, "C6": -0.59, "C8": -0.09, "C10": -0.09, "C12": -0.56}, "work_function_eV": {"clean": 4.95, "with_it": 4.67}, "d_band_centre_of_the_bonded_atoms_when_clean_eV": -2.12, "largest_move_of_a_slab_atom_Å": 0.24, "wavenumbers_cm-1": "58i 74 97 114 124 154 183 211 244 270 288 329 373 474 503 613 691 722 747 767 822 875 894 932 950 988 1004 1049 1064 1141 1211 1222 1283 1417 2977 2992 3026 3086 3105", "structure_Å": "Cl1 0.00 0.00 2.39; Si2 1.65 0.70 1.26; Cl3 0.97 3.32 2.15; C4 3.06 0.00 2.37; H5 2.91 0.22 3.44; C6 4.53 0.25 1.93; H7 5.10 0.83 2.67; C8 5.10 -1.14 1.67; H9 6.17 -1.34 1.70; C10 4.12 -2.12 1.80; H11 4.31 -3.19 1.85; C12 2.77 -1.52 2.06; H13 2.15 -2.02 2.81; Ir(s) 2.47 0.38 -0.91; Ir(s) -0.10 1.41 -0.62; Si(s) 2.23 -1.87 0.19; Si(s) 0.17 3.72 0.14; Si(s) 4.71 0.84 0.12; Ir(s) 4.54 -1.60 -0.61"}}, "run_times": ["a search for a fragment's poses with the learned potential PET-MAD (109 atoms): 644 s on 16 vCPUs (AMD EPYC).", "a search for a step's saddles with the learned potential PET-MAD (109 atoms): 1,393 s on 16 vCPUs (Intel Xeon).", "rev-vdW-DF2 search for a saddle and its ends in our DFT code, with the learned potential PET-MAD choosing the steps, 2 runs (109 atoms): 450 to 854 s each on 16 vCPUs (AMD EPYC, Intel Xeon).", "rev-vdW-DF2 relaxation of a slab in our DFT code (96 atoms): 55 s on 16 vCPUs (AMD EPYC).", "rev-vdW-DF2 single point on a slab in our DFT code, with a search for lower electronic states, 3 runs (96 to 109 atoms): 29 to 266 s each on 16 vCPUs (AMD EPYC).", "r²SCAN+rVV10 single point on a slab in our DFT code, with a search for lower electronic states, 2 runs (96 to 109 atoms): 116 to 140 s each on 16 vCPUs (AMD EPYC).", "optB88-vdW single point on a slab in our DFT code, with a search for lower electronic states, 2 runs (96 to 109 atoms): 31 to 91 s each on 16 vCPUs (AMD EPYC).", "RPBE single point on a slab in our DFT code, with a search for lower electronic states, 2 runs (96 to 109 atoms): 21 to 56 s each on 16 vCPUs (AMD EPYC).", "searches for saddles and their ends with a learned potential, and not DFT (109 atoms): 21 s on one shared H100.", "rev-vdW-DF2 force constants of an adsorbate by finite differences in our DFT code, 3 runs (109 atoms): 444 to 1,454 s each on 16 vCPUs (AMD EPYC, Intel Xeon)."]}